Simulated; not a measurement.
{"formula": "Ni(CO3)(O2)", "space_group": "P1", "property": "surface energy and band edges", "of": {"face": "(0 0 1)", "terminations": ["O, with Ni at 0.53 Å beneath it as cut", "O, with O at 0.50 Å and O at 2.32 Å beneath it as cut"]}, "method": {"name": "r²SCAN+U+rVV10 (U = 2.4 eV on Ni) on a slab", "program": "dft"}, "notes": ["The cut breaks 7.2 Ni–O (2.33 Å) bonds per nm², for the two new faces together.", "The slab's two sides differ, so its energy and stress are their means, and any pair of numbers is in the order of the terminations.", "With a U, the d or f electrons at a face may have several states, and no other was sought.", "The slab is bare and stoichiometric. A learned potential (PET-OMat) chose its cut.", "The remaining notes are on the crystal's structure and ground state.", "In our tests on oxides, the gap in r²SCAN with a U missed measured ones by 0.5 eV on average, and was about as often too wide as too narrow.", "r²SCAN+U+rVV10 can choose the wrong magnetic order, or give one to a crystal that really has none."], "caution": "Some of these results are doubtful; see the notes after them.", "values": {"mean_surface_energy_J_per_m2": null, "ionisation_energy_eV": null, "electron_affinity_eV": null}, "structure": {"cell": {"a": 3.103, "b": 4.494, "c": 6.016, "alpha": 79.88, "beta": 82.16, "gamma": 87.12}, "sites": [["Ni", "1a", 0, 0, 0], ["C", "1a", 0.5799, 0.4318, 0.081], ["O", "1a", 0.0451, 0.7053, 0.54], ["O", "1a", 0.1429, 0.9115, 0.626], ["O", "1a", 0.4973, 0.309, 0.9097], ["O", "1a", 0.4944, 0.7171, 0.0814], ["O", "1a", 0.7809, 0.2734, 0.2303]], "relaxed_in": "r²SCAN+U+rVV10 (U = 2.4 eV on Ni)", "starting_structure": "a calculated one from the Alexandria database", "slab": {"atoms": 42, "thickness_A": 17.6, "surface_cell": {"a": 3.1, "b": 8.99, "gamma": 87.1}}}, "ground_state": {"method": "r²SCAN+U+rVV10", "program": "dft", "energy_above_hull_meV_per_atom": 162, "magnetic_order": "antiferromagnetic"}, "notes_on_the_results": {"notes": ["As cut, the slab has an electric field inside, from a polar cut or from charge that passes between its sides, and it wasn't relaxed. Another termination of this face needn't have one. Such a field tilts a slab's levels, and makes its energy depend on its thickness. So its figures are unreliable, and none is given as a value.", "The remaining notes are on the crystal's structure and ground state.", "The crystal holds O₂ or O₃ units that are hardly reduced. They gain from oxygen's fitted energy without having reacted, so it looks more stable than it is."], "on_the_method": {"known_error": "None applies, since it gives no value."}}, "run_times": {"this_property": ["The learned potential PET-OMat, first guess at the structure, which DFT may not use (14 atoms): 12 s on 4 vCPUs (AMD EPYC).", "The learned potential PET-OMat, screening and relaxations of candidate slabs (at most 96 atoms, 12 faces): 7.2 min on 16 vCPUs (AMD EPYC).", "r²SCAN+U+rVV10 single point, 6 runs (spin-polarised): from 13 s (14 atoms, 105 k-points) to 5.0 min (42 atoms, 126 k-points, cell with vacuum) on 16 vCPUs (Intel Xeon), summing to 13 min.", "r²SCAN+U+rVV10 single point with band energies (14 atoms, 48 k-points, bands at 1 k-point, spin-polarised): 5 s on 16 vCPUs (AMD EPYC).", "HSE06 single point with band energies (14 atoms, 48 k-points, bands at 4 k-points, spin-polarised): 2.1 min on 16 vCPUs (Intel Xeon).", "Together these used 6.1 vCPU-hours.", "These runs were for 2 cuts of its faces together."]}}